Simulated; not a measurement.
{"formula": "AgMnInCl6", "space_group": "P4_2nm", "property": "Bader charges", "method": {"name": "r²SCAN+U (U = 1.7 eV on Mn), with Bader's analysis of the density", "program": "our DFT code", "known_error": "In our tests on over 100 crystals, our DFT code's and VASP's mean charges of an element differed by 0.01 e in the median, and by about 0.3 e at most, in perchlorates, where our DFT code's match a calculation with all the electrons."}, "notes": ["A Bader charge is not an oxidation state: in a salt it's usually smaller, and in an alloy it also counts how the atoms share the space.", "Our own script averages the atoms' charges, and gives any maximum of the density on a bond between two like atoms of a non-metal or metalloid to those atoms.", "The remaining notes are on the crystal's structure and ground state.", "In our tests on five chlorides and bromides, the gap in r²SCAN with a U was up to 1.5 eV too narrow.", "r²SCAN+U can choose the wrong magnetic order, or give one to a crystal that really has none."], "structure": {"cell": {"a": 6.173, "c": 11.542}, "sites": [["Ag", "2a", 0, 0, 0], ["Mn", "2a", 0, 0, 0.3304], ["In", "2a", 0, 0, 0.6667], ["Cl", "4c", 0.1875, 0.1875, 0.4993], ["Cl", "4c", 0.206, 0.206, 0.174], ["Cl", "4c", 0.2034, 0.2034, 0.823]], "relaxed_in": "r²SCAN+U (U = 1.7 eV on Mn)", "starting_structure": "a calculated one from the Alexandria database"}, "values": {"mean_charges_e": {"Ag": 0.65, "Mn": 1.48, "In": 1.76, "Cl": -0.65}, "mean_basin_volumes_Å3": {"Ag": 19.0, "Mn": 11.7, "In": 13.9, "Cl": 29.2}}, "ground_state": {"method": "r²SCAN+U", "program": "our DFT code", "energy_above_hull_meV_per_atom": 30, "magnetic_order": "antiferromagnetic"}, "run_times": {"this_property": ["Our DFT code, r²SCAN+U single point with Bader charges (36 atoms, 64 k-points, spin-polarised): 3.7 min on 16 vCPUs (Intel Xeon)."]}}